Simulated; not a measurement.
{"formula": "Ba2Mg16In", "space_group": "R3m", "property": "Bader charges", "method": {"name": "r²SCAN, with Bader's analysis of the density", "program": "our DFT code", "known_error": "In our tests on over 100 crystals, our DFT code's and VASP's mean charges of an element differed by 0.01 e in the median, and by about 0.3 e at most, in perchlorates, where our DFT code's match a calculation with all the electrons."}, "notes": ["A Bader charge is not an oxidation state: in a salt it's usually smaller, and in an alloy it also counts how the atoms share the space.", "Our own script averages the atoms' charges, and gives any maximum of the density on a bond between two like atoms of a non-metal or metalloid to those atoms.", "Electrons between the atoms, as in an electride, count as an atom's unless the density has a maximum there."], "caution": "Some of these results are doubtful; see the notes after them.", "values": {"mean_charges_e": {"Ba": 1.06, "Mg": null, "In": -2.13}, "mean_basin_volumes_Å3": {"Ba": 32.1, "Mg": 23.1, "In": 47.6}, "electrons_outside_the_atoms_per_formula_unit": null}, "structure": {"cell": {"a": 10.581, "c": 15.53}, "sites": [["Ba", "3a", 0, 0, 0], ["Ba", "3a", 0, 0, 0.3282], ["Mg", "3a", 0, 0, 0.5725], ["Mg", "9b", 0.1666, 0.8334, 0.4975], ["Mg", "9b", 0.1672, 0.8328, 0.1521], ["Mg", "9b", 0.1665, 0.8335, 0.8424], ["Mg", "18c", 0, 0.2922, 0.6639], ["In", "3a", 0, 0, 0.7652]], "relaxed_in": "r²SCAN", "starting_structure": "a calculated one from the Alexandria database"}, "ground_state": {"method": "r²SCAN", "program": "our DFT code", "energy_above_hull_meV_per_atom": 7, "magnetic_order": "none"}, "notes_on_the_results": {"notes": ["The density has maxima away from the nuclei, whose 1.99 electrons per formula unit belong to no atom.", "Some are so faint that a small change of the density could remove them. Mg has +0.13 e with them and about +0.00 without, so its charge is not settled.", "The basins leave out 4% of the cell, where the density is under 0.001 electrons per bohr³ or belongs to no atom."]}, "run_times": {"this_property": ["Our DFT code, r²SCAN single point with Bader charges (19 atoms, 6×6×6 k-mesh): 40 s on 16 vCPUs (AMD EPYC)."]}}